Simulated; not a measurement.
{"formula": "Ca4Fe9O17", "space_group": "P1", "property": "a calculation that gave no result", "of": {"calculation": "the electrons' response", "settings": {"functional": "hse06"}}, "method": {"name": "the electrons' response in HSE06, for the crystal as relaxed in r²SCAN+U (U = 2.5 eV on Fe)", "program": "dft"}, "notes": ["The remaining notes are on the crystal's structure and ground state.", "In our tests on oxides, the gap in r²SCAN with a U missed measured ones by 0.5 eV on average, and was about as often too wide as too narrow.", "r²SCAN+U can choose the wrong magnetic order, or give one to a crystal that really has none.", "With a U, an order of the d orbitals can distort a crystal far more than it really does."], "caution": "The crystal's structure or ground state is in some doubt; see the notes after the results.", "structure": {"cell": {"a": 6.036, "b": 6.038, "c": 11.392, "alpha": 82.4, "beta": 89.9, "gamma": 60.07}, "sites": [["Ca", "1a", 0, 0, 0], ["Ca", "1a", 0.0794, 0.8406, 0.4937], ["Ca", "1a", 0.3329, 0.331, 0.0071], ["Ca", "1a", 0.7455, 0.5092, 0.4846], ["Fe", "1a", 0.0385, 0.2578, 0.2459], ["Fe", "1a", 0.2862, 0.9203, 0.7462], ["Fe", "1a", 0.2927, 0.4219, 0.7382], ["Fe", "1a", 0.3723, 0.5841, 0.2467], ["Fe", "1a", 0.4103, 0.179, 0.4743], ["Fe", "1a", 0.6654, 0.6634, 0.0179], ["Fe", "1a", 0.7038, 0.9209, 0.2451], ["Fe", "1a", 0.791, 0.92, 0.7468], ["Fe", "1a", 0.7944, 0.4182, 0.7546], ["O", "1a", 0.0118, 0.9491, 0.2449], ["O", "1a", 0.1153, 0.186, 0.4231], ["O", "1a", 0.1334, 0.7206, 0.8405], ["O", "1a", 0.1475, 0.2138, 0.8414], ["O", "1a", 0.3681, 0.2342, 0.2232], ["O", "1a", 0.3803, 0.6508, 0.0716], ["O", "1a", 0.3917, 0.4931, 0.4217], ["O", "1a", 0.4425, 0.1172, 0.6479], ["O", "1a", 0.4417, 0.6257, 0.6518], ["O", "1a", 0.6364, 0.2287, 0.841], ["O", "1a", 0.6376, 0.7239, 0.8447], ["O", "1a", 0.6866, 0.9316, 0.069], ["O", "1a", 0.7005, 0.9065, 0.4246], ["O", "1a", 0.7276, 0.5809, 0.2706], ["O", "1a", 0.9342, 0.1198, 0.6529], ["O", "1a", 0.9456, 0.6111, 0.6527], ["O", "1a", 0.9621, 0.3521, 0.0687]], "relaxed_in": "r²SCAN+U (U = 2.5 eV on Fe)", "starting_structure": "a calculated one from the Materials Project"}, "ground_state": {"method": "r²SCAN+U", "program": "dft", "energy_above_hull_meV_per_atom": 13, "magnetic_order": "antiferromagnetic", "kind_of_order_is_decided_in_this_method": false}, "notes_on_the_results": {"notes": ["It was stopped before it finished.", "The remaining notes are on the crystal's structure and ground state.", "The crystal's relaxation began in space group C2 with 30 atoms in the primitive cell, and didn't keep that symmetry.", "The magnetic order is undecided, since the lowest states are too close to rank with confidence."]}, "run_times": {"this_calculation": ["HSE06 single point, unfinished (60 atoms, 16 k-points, spin-polarised): 7.5 h on 16 vCPUs (AMD EPYC)."]}}